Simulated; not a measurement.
{"formula": "GeSe", "space_group": "Pnma", "property": "a dopant's or impurity's charge states, levels and formation energy", "of": {"defect": "Si on Se's site"}, "series": ["Guests on Se's site in GeSe (Pnma)", "Si on Se's site in different crystals"], "results": {"r²SCAN+rVV10": {"method": {"name": "r²SCAN+rVV10 supercell at one k-point, searched from several starting structures in PBEsol, corrected for its size, and set against HSE06's band edges, with the energies of the states that are stable or nearly so from a larger supercell of 96 atoms at four k-points", "program": "VASP 6.6.1 for the supercells and the alignment of the band edges, and our DFT code for the host's permittivities, gap in HSE06 and competing phases, with our own scripts for the search, the relaxations and the size correction", "known_error": "As it's run here, against 16 measured levels of s and p elements on a site (12 in Si or Ge), this method was 0.09 eV off on average, or 7% of the gap (34% at worst), where guessing mid-gap is 31% off. That passed our mark. It gave no value for 2 more. The tests of the method as it's run here weren't blind: the calculation, and our rules for which values count, were refined after results on those cases had been seen, though nothing was fitted to them. Formation energies were checked only for 8 interstitial 3d metals in Si, and were 0.43 eV (16%) from measured ones on average, and mostly too low.", "formation_energies": "They are VASP's, all raised by 0.03 eV, which is our DFT code's difference from it on single points at a charge of −2, each with its own elements. That is because VASP's PAW files here are lighter."}, "values": {"host_band_gap_in_HSE06_eV": 1.36, "stable_charges": [2, 0, -2], "further_charges_may_be_stable": true, "transition_levels": [{"charges": "+2/0", "above_valence_band_eV": 0.2, "below_conduction_band_eV": 1.15}, {"charges": "0/-2", "above_valence_band_eV": 0.47, "below_conduction_band_eV": 0.88}], "formation_energy_with_fermi_level_at_valence_band_top_eV": {"+2": 2.4, "+1": 2.7, "0": 2.81, "-1": 3.35, "-2": 3.76}, "formation_energy_with_fermi_level_in_mid_gap_eV": 2.4, "growth_for_these_energies": {"favours_the_defect": "most", "chemical_potentials_from_elements_at_0_K_eV": {"Si": -0.61, "Se": -0.45}, "in_equilibrium_with": ["the phases into which the crystal would decompose, in its place", "elemental Ge", "solid GeSe₂ from the Materials Project", "solid SiSe₂ (structure by analogy)"]}}, "bader_charges": {"method": "Bader's partition of r²SCAN+rVV10's density in our DFT code, on VASP's structures and spins, in units of e. They are usually much smaller than formal charges.", "by_the_cell's_charge": {"+2": {"guest": 0.79, "atom_that_it_replaces": -0.69, "nearest_neighbours": [{"element": "Ge", "count": 2, "mean_charge": 0.47, "in_the_perfect_crystal": 0.69}, {"element": "Se", "count": 2, "mean_charge": -0.79, "in_the_perfect_crystal": -0.69}]}, "0": {"guest": 0.23, "atom_that_it_replaces": -0.69, "nearest_neighbours": [{"element": "Ge", "count": 3, "mean_charge": 0.41, "in_the_perfect_crystal": 0.69}, {"element": "Se", "count": 1, "mean_charge": -0.78, "in_the_perfect_crystal": -0.69}]}, "−2": {"guest": -0.11, "atom_that_it_replaces": -0.69, "nearest_neighbours": [{"element": "Ge", "count": 4, "mean_charge": 0.35, "in_the_perfect_crystal": 0.69}]}}}, "second_code": {"method": "Our DFT code repeated the stable states in r²SCAN+rVV10 as single points on VASP's structures and spins, with its own PAW files and its own energies of the elements. It then searched each for a lower electronic state, with the spin free and the atoms held. The structures, the band edges, any change in a larger supercell and any hydrogen-like estimate are taken from the first calculation, so those aren't checked.", "levels_above_valence_band": {"(+2/0)": {"VASP_eV": 0.2, "dft_eV": 0.2, "difference_as_percent_of_the_gap": -0.3}, "(0/−2)": {"VASP_eV": 0.47, "dft_eV": 0.48, "difference_as_percent_of_the_gap": 0.4}}, "formation_energy_from_the_elements_in_mid_gap": {"VASP_eV": 2.22, "dft_eV": 2.24, "difference_as_percent": 1.1}, "search_by_charge": {"+2": "It found no state more than 0.05 eV lower.", "0": "It found no state more than 0.05 eV lower.", "−2": "It found no state more than 0.05 eV lower."}}}, "HSE06": {"method": {"name": "HSE06 supercell at one k-point, with the atoms relaxed from where r²SCAN+rVV10 left them after a search in PBEsol, and corrected for its size, with r²SCAN+rVV10's changes of energy in a larger supercell of 96 atoms at four k-points", "program": "Our DFT code, after the semilocal runs in VASP 6.6.1, with our own scripts for the search, the relaxations and the size correction", "known_error": "As it's run here, against 18 measured levels of s and p elements on a site (13 in Si or Ge), this method was 0.08 eV off on average, or 9% of the gap (36% at worst), and mostly too high, where guessing mid-gap is 32% off. That passed our mark. The tests of the method as it's run here weren't blind: the calculation, and our rules for which values count, were refined after results on those cases had been seen, though nothing was fitted to them."}, "values": {"host_band_gap_eV": 1.37, "stable_charges": [2, 0, -2], "further_charges_may_be_stable": true, "transition_levels": [{"charges": "+2/0", "above_valence_band_eV": 0.3, "below_conduction_band_eV": 1.07}, {"charges": "0/-2", "above_valence_band_eV": 0.57, "below_conduction_band_eV": 0.8}]}}, "DD-RSH-CAM": {"method": {"name": "DD-RSH-CAM supercell at one k-point, with the atoms relaxed from where r²SCAN+rVV10 left them after a search in PBEsol, and corrected for its size, with r²SCAN+rVV10's changes of energy in a larger supercell of 96 atoms at four k-points", "program": "Our DFT code, after the semilocal runs in VASP 6.6.1, with our own scripts for the search, the relaxations and the size correction", "known_error": "As it's run here, against 16 measured levels of s and p elements on a site (13 in Si or Ge), this method was 0.10 eV off on average, or 10% of the gap (42% at worst), and mostly too high, where guessing mid-gap is 31% off. That passed our mark. It gave no value for 2 more. The tests of the method as it's run here weren't blind: the calculation, and our rules for which values count, were refined after results on those cases had been seen, though nothing was fitted to them."}, "values": {"host_band_gap_eV": 1.31, "stable_charges": [2, 0, -2], "further_charges_may_be_stable": true, "transition_levels": [{"charges": "+2/0", "above_valence_band_eV": 0.31, "below_conduction_band_eV": 1.0}, {"charges": "0/-2", "above_valence_band_eV": 0.57, "below_conduction_band_eV": 0.74}]}}}, "formation_energy_from_the_elements_in_mid_gap": {"about": "The guest comes from its element at 0 K, and any atom that it replaces returns to its own, so no compound limits their chemical potentials. The Fermi level is in the middle of HSE06's gap, and each method has its own lowest charge there. The elements have r²SCAN's structures and magnetic orders in each method, but for weak moments and moves worth under 0.05 eV, and any change that r²SCAN found in a larger supercell is added in each. Unless it's noted otherwise, the r²SCAN and rev-vdW-DF2 values are VASP's, shifted by our DFT code's difference from it on single points in r²SCAN. The HSE06 value comes from the same code and supercells as its levels, with no dispersion forces. The rev-vdW-DF2 value comes from single points in VASP on r²SCAN's structures and spins, at each charge within 0.5 eV of the lowest in r²SCAN. HSE06's and rev-vdW-DF2's formation energies haven't been checked against measurements.", "r²SCAN+rVV10": {"program": "VASP, shifted towards our DFT code", "charge": -2, "energy_eV": 2.24}, "HSE06": {"program": "our DFT code", "charge": -2, "energy_eV": 2.34, "by_charge_with_fermi_level_at_valence_band_top_eV": {"+2": 1.98, "0": 2.57, "−2": 3.7}}, "rev-vdW-DF2": {"program": "VASP, shifted towards our DFT code", "charge": -2, "energy_eV": 2.23}, "agreement": {"on_the_sign": "they agree", "spread_eV": 0.11, "spread_as_percent_of_the_mean_size": 5}}, "explaining_quantities": {"about": "These are for the first supercell, and the charges that came out stable, except those whose energy is only an estimate. Each functional relaxes from the last one's structure, and stops once it's predicted to gain under 8 meV more (16 in r²SCAN, after its first step), so distances may be a few hundredths of an Å off its own minimum, or still the last one's. One k-point can split bonds that should be equal, by as much as 6% for a soft centre in a narrow gap, and so a splitting of that size doesn't show a real distortion. A guest's move off its site may be false too. Orbitals are Kohn–Sham ones at the supercell's one k-point, which misses the band edges, and count from that functional's own valence-band top with no correction for the cell's charge, so they aren't transition levels. The nearest atoms needn't all be bonded.", "host_band_edges_on_r²SCAN+rVV10's_structure_with_the_mean_potentials_aligned": {"r²SCAN+rVV10": {"valence_band_top_eV": 0.0, "conduction_band_bottom_eV": 1.02}, "HSE06": {"valence_band_top_eV": -0.15, "conduction_band_bottom_eV": 1.21}}, "host_static_permittivity_in_r²SCAN_principal_values": [16.9, 17.6, 22.3], "r²SCAN+rVV10": {"moments_and_shares": "within VASP's atomic spheres", "nearest_atoms_of_the_replaced_atom_Å": {"Ge": [2.54, 2.55, 2.56]}, "by_charge": {"+2": {"nearest_atoms_Å": {"Se": [2.41], "Ge": [2.47, 2.6]}, "guest_off_its_site_Å": 1.12, "largest_move_of_a_host_atom_Å": 1.22, "the_cell's_moment_μB": 0, "highest_filled_orbital": {"eV": 0.0, "percent_on_the_guest": 6}, "lowest_empty_orbital": {"eV": 1.26, "percent_on_the_guest": 2}}, "0": {"nearest_atoms_Å": {"Ge": [2.47, 2.51], "Se": [2.48]}, "guest_off_its_site_Å": 0.75, "largest_move_of_a_host_atom_Å": 1.05, "the_cell's_moment_μB": 0, "highest_filled_orbital": {"eV": 0.06, "percent_on_the_guest": 8}, "lowest_empty_orbital": {"eV": 1.17, "percent_on_the_guest": 9}}, "-2": {"nearest_atoms_Å": {"Ge": [2.47, 2.49]}, "guest_off_its_site_Å": 0.1, "largest_move_of_a_host_atom_Å": 1.03, "the_cell's_moment_μB": 0, "highest_filled_orbital": {"eV": 0.09, "percent_on_the_guest": 9}, "lowest_empty_orbital": {"eV": 1.36, "percent_on_the_guest": 0}}}}, "HSE06": {"moments_and_shares": "Hirshfeld's and Voronoi's, in our DFT code", "nearest_atoms_of_the_replaced_atom_Å": {"Ge": [2.53, 2.55, 2.56]}, "by_charge": {"+2": {"nearest_atoms_Å": {"Se": [2.4], "Ge": [2.61]}, "guest_off_its_site_Å": 1.12, "largest_move_of_a_host_atom_Å": 1.19, "the_cell's_moment_μB": 0, "highest_filled_orbital": {"eV": 0.01, "percent_on_the_guest": 9}, "lowest_empty_orbital": {"eV": 1.63, "percent_on_the_guest": 3}}, "0": {"nearest_atoms_Å": {"Ge": [2.52], "Se": [2.47]}, "guest_off_its_site_Å": 0.75, "largest_move_of_a_host_atom_Å": 1.04, "the_cell's_moment_μB": 0, "highest_filled_orbital": {"eV": 0.09, "percent_on_the_guest": 11}, "lowest_empty_orbital": {"eV": 1.57, "percent_on_the_guest": 10}}, "-2": {"nearest_atoms_Å": {"Ge": [2.47, 2.48, 2.52]}, "guest_off_its_site_Å": 0.11, "largest_move_of_a_host_atom_Å": 0.97, "the_cell's_moment_μB": 0, "highest_filled_orbital": {"eV": 0.1, "percent_on_the_guest": 13}, "lowest_empty_orbital": {"eV": 1.73, "percent_on_the_guest": 1}}}}, "DD-RSH-CAM": {"moments_and_shares": "Hirshfeld's and Voronoi's, in our DFT code", "nearest_atoms_of_the_replaced_atom_Å": {"Ge": [2.54, 2.55, 2.56]}, "by_charge": {"+2": {"nearest_atoms_Å": {"Se": [2.4], "Ge": [2.47, 2.62]}, "guest_off_its_site_Å": 1.12, "largest_move_of_a_host_atom_Å": 1.2, "the_cell's_moment_μB": 0, "highest_filled_orbital": {"eV": 0.02, "percent_on_the_guest": 8}, "lowest_empty_orbital": {"eV": 1.59, "percent_on_the_guest": 3}}, "0": {"nearest_atoms_Å": {"Ge": [2.47, 2.53], "Se": [2.47]}, "guest_off_its_site_Å": 0.75, "largest_move_of_a_host_atom_Å": 1.05, "the_cell's_moment_μB": 0, "highest_filled_orbital": {"eV": 0.09, "percent_on_the_guest": 11}, "lowest_empty_orbital": {"eV": 1.51, "percent_on_the_guest": 10}}, "-2": {"nearest_atoms_Å": {"Ge": [2.47, 2.48, 2.53]}, "guest_off_its_site_Å": 0.1, "largest_move_of_a_host_atom_Å": 0.96, "the_cell's_moment_μB": 0, "highest_filled_orbital": {"eV": 0.12, "percent_on_the_guest": 13}, "lowest_empty_orbital": {"eV": 1.68, "percent_on_the_guest": 1}}}}}, "structure": {"host": {"relaxed_in": "r²SCAN+rVV10", "relaxed_by": "our DFT code", "cell": {"a": 10.967, "b": 3.797, "c": 4.549}, "sites": [["Ge", "4c", 0.1245, 0.25, 0.1161], ["Se", "4c", 0.3517, 0.25, 0.9891]], "starting_structure": "a measured one from the Crystallography Open Database"}, "defect_in_r²SCAN+rVV10": {"supercell_vectors_Å": [[0.0, -3.797, -9.098], [0.0, -11.391, 0.0], [-10.967, 0.0, -4.549]], "the_16_nearest_atoms_from_the_guest_by_charge_Å": {"+2": [["Se", -0.83, 0.72, 2.12], ["Se", -1.64, 0.99, -1.47], ["Ge", 1.89, 1.48, -0.61], ["Ge", 0.63, -2.33, -0.96], ["Ge", -2.81, -1.02, 1.63], ["Se", -1.77, -2.63, -1.63], ["Ge", -1.59, 3.03, 1.02], ["Se", 0.86, 3.42, 0.63], ["Se", 0.59, -0.67, -3.78], ["Ge", -1.92, -0.78, -3.33], ["Se", 3.82, 1.06, 0.98], ["Ge", 3.55, -0.67, -2.04], ["Ge", 1.53, 1.24, 3.89], ["Se", 0.45, -4.28, 0.71], ["Ge", 0.78, -2.49, 3.59], ["Se", -1.77, -2.8, 3.12]], "0": [["Ge", -2.15, 0.23, 1.17], ["Ge", 1.67, -1.7, -0.62], ["Se", -1.46, -1.32, -1.51], ["Ge", 0.7, 2.08, -1.22], ["Se", -1.74, 2.26, -1.88], ["Ge", 0.6, -1.52, 3.32], ["Se", 0.53, -3.62, 0.7], ["Se", -1.87, -1.63, 2.85], ["Ge", -2.04, 0.27, -3.4], ["Se", 0.39, 3.92, 0.6], ["Ge", 3.34, 0.15, -2.24], ["Se", -1.86, 2.13, 2.86], ["Se", 0.42, 0.32, -4.04], ["Ge", 0.61, 2.21, 3.38], ["Se", 3.72, -1.69, 0.98], ["Ge", -2.03, -3.52, 1.09]], "-2": [["Ge", -2.36, 0.01, 0.59], ["Ge", 0.37, -1.86, -1.57], ["Ge", 0.33, 1.88, -1.57], ["Ge", 1.97, -0.07, 1.52], ["Ge", 0.12, -1.85, 2.83], ["Ge", 0.18, 1.91, 2.87], ["Se", -2.13, -1.91, -2.24], ["Se", -2.15, 1.91, -2.25], ["Se", 3.14, 1.89, 0.15], ["Se", 3.12, -2.02, 0.16], ["Se", -2.28, 1.89, 2.32], ["Se", -2.33, -1.9, 2.29], ["Se", -0.13, -3.79, 0.09], ["Se", -0.11, 3.81, 0.08], ["Ge", 2.96, -0.11, -2.71], ["Se", -0.07, 0.01, -4.54]]}}}, "notes": {"on all the methods": ["Charges from +2 to −2 were calculated, in a supercell of 48 atoms whose images lie 9.9 Å apart. There, at one mean-value k-point, away from Γ, VASP relaxed 99 defect structures with PBEsol, and then, with r²SCAN+rVV10, the best at each charge that the defect held. A relaxation stops, often at its first step in the second functional, once it is predicted to gain under 4 meV more in the first or 8 meV in the second (16 after its first step), and that gain is counted. One that runs out of steps may have up to 50 meV left. The size correction (after Kumagai and Oba) uses a static permittivity of 17 to 22 by axis. Of the structures in PBEsol, 52 began from random distortions, at charges of +2, +1, 0, −1 and −2, and twelve of these came to no usable end. Where PBEsol left other forms near the best there, the lowest few were relaxed in r²SCAN+rVV10 too. Last, eleven in PBEsol began from the best structure of a nearby charge. That stage found no clearly lower state that is counted. Since the first supercell's size can decide between close structures, three more of them, at charges of +2 and 0, were relaxed in r²SCAN+rVV10 in a larger one too. No clearly lower state came of that.", "Only the nearest neighbours are listed, so longer bonds may be left out.", "Every value leaves out spin–orbit coupling, which in r²SCAN+rVV10 narrows the host's gap by 0.02 eV (2%).", "The host was relaxed with its symmetry kept. On a coarser k-mesh that both codes took, VASP's gap with the supercell's PAW files differs from our DFT code's in HSE06 by −0.004 eV (−0.3%), and in DD-RSH-CAM by +0.037 eV (+2.8%).", "DD-RSH-CAM's share of exact exchange comes from the electronic permittivity in r²SCAN, and wasn't made self-consistent. Fitted to the screening in the random-phase approximation on r²SCAN's bands, its inverse range is 1.23 Å⁻¹.", "The search can still miss a lower structure. In 91 settled defects of a random sample, twelve further random starting structures at each charge that they held lowered the least energy at some Fermi level by over 0.1 eV in 11, in r²SCAN's first supercell. The median of those falls was 0.4 eV (17% of the gap), and the largest 1.9 eV. Counting unstable charges too, 27 of 424 states fell by over 0.1 eV. This record's values include no such further random structures.", "To scale any error here, 0.1 eV is 7.4% of this crystal's gap in HSE06. The tests and other runs of ours that the methods' notes cite mostly used earlier builds of the programs."], "on r²SCAN+rVV10": ["Aligned by the mean electrostatic potential, HSE06's valence-band top lies 0.15 eV below r²SCAN+rVV10's, and its conduction-band bottom 0.19 eV above r²SCAN+rVV10's, whose gap is 1.02 eV with the supercell's settings. Unless it is said below, a deep level stays put while those edges move, so its depth changes by that edge's shift.", "With r²SCAN+rVV10, VASP also relaxed the states that are stable or nearly so in a larger supercell, of 96 atoms whose images lie 14.2 Å apart, and corrected them likewise. That changed their energies by +0.35 eV at +2, +0.17 eV at +1, +0.17 eV at 0, +0.06 eV at −1 and +0.05 eV at −2. In that cell they and the perfect crystal were last relaxed with four k-points in place of one, which by itself changed their energies by up to 0.07 eV, except that a state with a trapped or a widely spread carrier kept one, and takes that change from a state without it. The results include those changes, while the structures and the relaxation that follows a capture are the first cell's. Any other charge takes the change of the nearest one that was repeated. Counting from the valence-band top, the first cell alone gave (+2/0) at 0.29 eV; (0/−2) at 0.54 eV.", "The level (+2/0) takes more than one electron at once, but there the charge +1 lies 0.09 eV higher, so near that a negative U isn't shown. The level (0/−2) takes more than one electron at once, but there the charge −1 lies 0.07 eV higher, so near that a negative U isn't shown.", "At a charge of +2, it has 2 Se at 2.40 Å and 2 Ge at 2.47 to 2.60 Å, where Se had 3 Ge at 2.56 Å (of which 1 Ge is now 3.40 Å away), and lies 1.1 Å off the site, and one Se atom has moved 1.2 Å towards the defect's site.", "These energies put the crystal 12 meV per atom above its competing phases of other formulas, which is within the functional's error, so it is taken as level with them, which narrows the chemical potentials' range or fixes them.", "The following capture's numbers are only for information, and aren't settled, since a carrier has a wide orbital, which so small a cell confines. At a charge of 0 the defect can capture an electron from the conduction-band bottom, which frees 0.81 eV. Its luminescence isn't settled, since with the atoms held the charge of −1 didn't stay on the defect. The atoms then move, by 16.8 amu^½ Å in mass-weighted distance. Any error in HSE06's gap passes into these energies. This capture is at the level (0/−1), 0.54 eV above the valence-band top and 0.81 eV below the conduction-band bottom. That isn't among the levels above, since the state at a charge of −1 misses being stable by 0.07 eV where it comes nearest.", "At a charge of +2 and 0 at least one starting structure didn't settle, or moved atoms too far out for this cell, and is left out. That near the valence-band top, and at so high a charge, (+2/0) may not lie in the gap at all, given the error of the correction for the cell's size.", "The chemical potentials rest on energies at 0 K in r²SCAN+rVV10, by our DFT code, of the elements, the host and any competing phases, each relaxed within its symmetry and searched for lower magnetic states in small cells. Those phases were picked from lists of known and predicted crystals by earlier calculations and learned potentials' estimates, so one may have been missed. Unmeasured cells that seem to be only the host with a little of the guest weren't counted."], "on HSE06": ["Our DFT code then relaxed the perfect cell and five of the defect's structures in HSE06, on the same lattice but without dispersion forces. The perfect cell's atoms moved by up to 0.01 Å, which gained 0.01 eV, and the defect's structures were given the same moves beforehand. The valence-band top and the gap of 1.37 eV are HSE06's by our DFT code for the crystal's own cell, whose atoms were relaxed likewise, but on a k-mesh and with its symmetry kept. That widened the gap by 0.01 eV.", "At each structure's end our DFT code searched for a lower electronic state, with the net spin free. The atoms were held in that search, so it can miss a state that is lower only once they have moved. For the states that count it found none more than 0.03 eV lower.", "With r²SCAN+rVV10, VASP also relaxed the states that are stable or nearly so in a larger supercell, of 96 atoms whose images lie 14.2 Å apart, and corrected them likewise. That changed their energies by +0.35 eV at +2, +0.17 eV at +1, +0.17 eV at 0, +0.06 eV at −1 and +0.05 eV at −2. In that cell they and the perfect crystal were last relaxed with four k-points in place of one, which by itself changed their energies by up to 0.07 eV, except that a state with a trapped or a widely spread carrier kept one, and takes that change from a state without it. HSE06 wasn't run in that cell, and its energies at those charges are given the same changes. Any other charge takes the change of the nearest one that was repeated.", "As the Fermi level rises through the gap, the defect's charge goes from +2 to 0, then −2. (+2/0) lies 0.30 eV above the valence-band top and 1.07 eV below the conduction-band bottom. It takes more than one electron at once, but there the charge +1 lies 0.01 eV higher, so near that a negative U isn't shown. (0/−2) lies 0.57 eV above the valence-band top and 0.80 eV below the conduction-band bottom. It takes more than one electron at once, but there the charge −1 lies 0.03 eV higher, so near that a negative U isn't shown.", "Counting from the valence-band top, the study from r²SCAN+rVV10's energies, in HSE06's gap of 1.36 eV on r²SCAN's structure, has (+2/0) at 0.20 eV; (0/−2) at 0.47 eV.", "The defect's own relaxation in HSE06 gained 0.03 eV at +2, 0.02 eV at +1, 0.02 eV at 0, 0.02 eV at −1 and 0.02 eV at −2.", "The following capture's numbers are only for information, and aren't settled, since one of its two states isn't counted as stable. At a charge of 0 the defect can capture an electron from the conduction-band bottom, which frees 0.77 eV. Its luminescence isn't settled, since with the atoms held the charge of −1 didn't stay on the defect, so these numbers are only for information. The atoms then move, by 16.7 amu^½ Å in mass-weighted distance, and give 0.84 eV to phonons, which is more than that, so it gives off no light. Of that relaxation, 0.07 eV is the correction for the cell's size, mostly for the ions' polarisation beyond it. The motion and its forces are only those within the cell. By the forces that set off that motion, the phonons' mean energy is 7 meV, and so the Huang–Rhys factor is 115. The two states' parabolas cross 0.00 eV up, which is the classical barrier to capture without light. Any error in HSE06's gap passes into these energies. This capture is at the level (0/−1), 0.59 eV above the valence-band top and 0.77 eV below the conduction-band bottom. That isn't among the levels above, since the state at a charge of −1 misses being stable by 0.03 eV where it comes nearest.", "At a charge of +2 and 0 at least one starting structure didn't settle, or moved atoms too far out for this cell, and is left out. That near the valence-band top, and at so high a charge, (+2/0) may not lie in the gap at all, given the error of the correction for the cell's size."], "on DD-RSH-CAM": ["Our DFT code then relaxed the perfect cell and five of the defect's structures in DD-RSH-CAM, on the same lattice but without dispersion forces. The perfect cell's atoms moved by up to 0.01 Å, which gained 0.00 eV, and the defect's structures were given the same moves beforehand. The valence-band top and the gap of 1.31 eV are DD-RSH-CAM's by our DFT code for the crystal's own cell, whose atoms were relaxed likewise, but on a k-mesh and with its symmetry kept. That hardly changed the gap. DD-RSH-CAM's share of exact exchange falls from 100% at short range to 8% at long range, which is the inverse of the crystal's electronic permittivity, and is half way between at 0.4 Å.", "At each structure's end our DFT code searched for a lower electronic state, with the net spin free. The atoms were held in that search, so it can miss a state that is lower only once they have moved. For the states that count it found none more than 0.03 eV lower.", "With r²SCAN+rVV10, VASP also relaxed the states that are stable or nearly so in a larger supercell, of 96 atoms whose images lie 14.2 Å apart, and corrected them likewise. That changed their energies by +0.35 eV at +2, +0.17 eV at +1, +0.17 eV at 0, +0.06 eV at −1 and +0.05 eV at −2. In that cell they and the perfect crystal were last relaxed with four k-points in place of one, which by itself changed their energies by up to 0.07 eV, except that a state with a trapped or a widely spread carrier kept one, and takes that change from a state without it. DD-RSH-CAM wasn't run in that cell, and its energies at those charges are given the same changes. Any other charge takes the change of the nearest one that was repeated.", "As the Fermi level rises through the gap, the defect's charge goes from +2 to 0, then −2. (+2/0) lies 0.31 eV above the valence-band top and 1.00 eV below the conduction-band bottom. It takes more than one electron at once, but there the charge +1 lies 0.00 eV higher, so near that a negative U isn't shown. (0/−2) lies 0.57 eV above the valence-band top and 0.74 eV below the conduction-band bottom. It takes more than one electron at once, but there the charge −1 lies 0.01 eV higher, so near that a negative U isn't shown.", "Counting from the valence-band top, the study from r²SCAN+rVV10's energies, in HSE06's gap of 1.4 eV, has (+2/0) at 0.20 eV; (0/−2) at 0.47 eV. That puts (+2/0) 1.15 eV and (0/−2) 0.88 eV below HSE06's conduction-band bottom.", "The defect's own relaxation in DD-RSH-CAM gained 0.03 eV at +2, 0.02 eV at +1, 0.02 eV at 0, 0.02 eV at −1 and 0.03 eV at −2.", "The following capture's numbers are only for information, and aren't settled, since one of its two states isn't counted as stable. At a charge of 0 the defect can capture an electron from the conduction-band bottom, which frees 0.73 eV. Its luminescence isn't settled, since with the atoms held the charge of −1 didn't stay on the defect, so these numbers are only for information. The atoms then move, by 16.7 amu^½ Å in mass-weighted distance, and give 0.77 eV to phonons, which is more than that, so it gives off no light. Of that relaxation, 0.05 eV is the correction for the cell's size, mostly for the ions' polarisation beyond it. The motion and its forces are only those within the cell. By the forces that set off that motion, the phonons' mean energy is 7 meV, and so the Huang–Rhys factor is 109. The two states' parabolas cross 0.00 eV up, which is the classical barrier to capture without light. Any error in DD-RSH-CAM's gap passes into these energies. This capture is at the level (0/−1), 0.58 eV above the valence-band top and 0.73 eV below the conduction-band bottom. That isn't among the levels above, since the state at a charge of −1 misses being stable by 0.01 eV where it comes nearest.", "At a charge of +2 and 0 at least one starting structure didn't settle, or moved atoms too far out for this cell, and is left out."]}, "run_times": ["HSE06 single point, with a search for lower states, in our DFT code, 2 runs (48 atoms): 141 to 239 s each on 8 vCPUs (AMD EPYC, Intel Xeon).", "HSE06 relaxation, with a search for lower states, in our DFT code, 6 runs (48 atoms): 84 to 1,527 s each on 8 vCPUs (AMD EPYC, Intel Xeon).", "HSE06 band edges of the host in our DFT code (8 atoms): 8 s on 16 vCPUs (AMD EPYC).", "HSE06 relaxation of the host's own cell in our DFT code (8 atoms): 38 s on 8 vCPUs (Intel Xeon).", "HSE06 band edges of the host in our DFT code (8 atoms): 20 s on 8 vCPUs (AMD EPYC).", "DD-RSH-CAM single point, with a search for lower states, in our DFT code, 2 runs (48 atoms): 209 to 707 s each on 8 vCPUs (AMD EPYC, Intel Xeon).", "DD-RSH-CAM relaxation, with a search for lower states, in our DFT code, 6 runs (48 atoms): 121 to 1,322 s each on 8 vCPUs (AMD EPYC, Intel Xeon).", "DD-RSH-CAM band edges of the host in our DFT code (8 atoms): 10 s on 16 vCPUs (AMD EPYC).", "DD-RSH-CAM relaxation of the host's own cell in our DFT code (8 atoms): 96 s on 8 vCPUs (Intel Xeon).", "DD-RSH-CAM band edges of the host in our DFT code (8 atoms): 53 s on 8 vCPUs (Intel Xeon).", "HSE06 single point of a reference in our DFT code, 2 runs (2 to 3 atoms): 7 to 17 s each on 8 vCPUs (AMD EPYC).", "r²SCAN+rVV10 single point, with a search for lower states, in our DFT code, 4 runs (48 atoms): 35 to 62 s each on 8 vCPUs (AMD EPYC, Intel Xeon).", "r²SCAN+rVV10 single point of a reference in our DFT code, 2 runs (2 to 3 atoms): 3 s each on 8 vCPUs (AMD EPYC)."]}